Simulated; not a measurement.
{"formula": "Ag2S", "space_group": "P4/nmm", "property": "refractive index and optical absorption", "method": {"name": "r²SCAN+rVV10 by independent particles, moved to HSE06's gap, without excitons, local fields, phonons or spin–orbit coupling", "program": "dft", "known_error": "In our tests on 54 crystals with direct gaps over 1.2 eV, it missed the refractive index measured below the gap by 3% on average, while Abbe numbers were about a quarter too high, and absorption near the edge was often only half the measured."}, "notes": ["Local fields would lower the index and the absorption most for light polarised perpendicular to its layers. In our tests on four layered semiconductors, that index less the one within the layers was 0.2 to 0.6 too high, so a large birefringence may be half the real one, and a small one many times too small or of the wrong sign.", "The onsets share the error of HSE06's gap. In our tests on 80 compounds of Cu or Ag, HSE06 missed the measured gap by 0.35 eV on average, and was usually too narrow.", "Coordinates of k are in the reciprocal axes of the conventional cell.", "The remaining notes are on the crystal's structure and ground state.", "r²SCAN+rVV10 puts Cu's and Ag's filled d levels too high, so such a compound's gap is typically 0.6 to 1.1 eV too narrow, and can close."], "caution": "Some of these results are doubtful; see the notes after them.", "values": {"refractive_index_at_long_wavelengths": 2.82, "electronic_permittivity": 7.94, "refractive_index_at_589_nm": 3.49, "refractive_index_at_589_nm_by_polarisation": {"across c": 3.74, "along c": 2.92}, "birefringence_at_long_wavelengths": 0.253, "birefringence_at_589_nm": 0.824, "abbe_number": null, "onset_of_direct_absorption_at_1_per_μm_eV": 2.07, "onset_above_band_gap_eV": 1.22, "onset_of_direct_absorption_at_10_per_μm_eV": 2.37, "direct_absorption_at_589_nm_per_μm": 2.5, "efficiency_of_an_ideal_solar_cell_0.5_μm_thick_by_direct_absorption_percent": 6.4}, "measured": ["Measured on Ag2S (P21/c): refractive index 3.55 (at 589 nm, only one index listed).", "Measured on Ag2S (P21/c): refractive index 3.55 (at 589 nm)."], "structure": {"origin_choice": 2, "cell": {"a": 5.768, "c": 3.883}, "sites": [["Ag", "4d", 0, 0, 0], ["S", "2c", 0.25, 0.25, 0.3456]], "relaxed_in": "r²SCAN+rVV10", "starting_structure": "a calculated one from the Alexandria database"}, "ground_state": {"method": "r²SCAN+rVV10", "program": "dft", "energy_above_hull_meV_per_atom": 34, "magnetic_order": "none"}, "notes_on_the_results": {"notes": ["Every transition is moved up by 0.47 eV, which makes the least direct gap 2.02 eV, as in HSE06. The band gap in HSE06 is 0.85 eV, and without phonons nothing is absorbed between the two.", "The transition across r²SCAN+rVV10's least direct gap, at a point near k = (0, 0, 0.04), is forbidden or nearly so: its Kane energy 2|p|²/m is under 0.01 eV. The first transition at that point whose mean Kane energy is 1 eV or more lies 0.06 eV higher.", "Some polarisation reaches 1 per μm at 2.06 eV, and at 3.02 eV all of them do, a spread of 0.95 eV. By axis, it is first reached at 2.06 eV across c and 3.02 eV along c.", "Up to 9 eV, the mean ε₂, smoothed by 0.1 eV, has peaks of 6.1 at 2.7 eV, 10 at 4.5 eV and 8.2 at 5.4 eV.", "Light of 589 nm lies above the direct gap, so the index there is the real part of a complex one, which we haven't tested and which can change fast with the wavelength. The mean index rises by 0.4412 from 656 to 486 nm, for an Abbe number of 5.6, which doesn't count, since the crystal absorbs at or near those wavelengths.", "Sunlight (AM1.5G) offers 52.3 mA/cm² above the band gap of 0.85 eV, of which a film 500 nm thick on a mirror, with no reflection at its front, absorbs 13.2 by direct transitions. With only the radiative loss of a perfect absorber with that gap, a film's efficiency would be 6.4%. With so indirect a gap a real film also absorbs with a phonon's help, as silicon does, and could be far more efficient.", "Spin–orbit coupling, which is left out, narrows the band gap by 0.07 eV, and may move the onsets by as much.", "The remaining notes are on the crystal's structure and ground state.", "The crystal's relaxation began in space group P2_1/m with 6 atoms in the primitive cell, and ended within 0.03 Å of the higher symmetry of space group P4/nmm.", "The crystal lies 34 meV per atom above another structure of this formula, one from the Materials Project in space group Cmcm."]}, "run_times": {"this_property": ["HSE06 single point with band energies (6 atoms, 126 k-points, bands at 2 k-points): 19 s on 16 vCPUs (AMD EPYC).", "HSE06 single point (6 atoms, 126 k-points): 13 s on 16 vCPUs (AMD EPYC).", "r²SCAN+rVV10 single point with independent-particle optics, 2 runs (6 atoms, 250 k-points): 18 s (1 k-point for the optics, 11 empty bands) and 10 min (26 empty bands, k·p interpolation between the k-points) on 4 vCPUs (AMD EPYC).", "Together these used 50 vCPU-minutes."]}}